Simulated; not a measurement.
{"formula": "Sr2Bi2O5", "space_group": "Ima2", "property": "dielectric response", "method": {"name": "r²SCAN perturbation theory, at 0 K", "program": "dft", "known_error": "In our tests of r²SCAN on salts of Pb or Bi, without spin–orbit coupling, no electronic permittivity under 10 was compared with a measurement."}, "notes": ["r²SCAN can greatly overstate the polar distortion of a salt of Pb or Bi, and the frequencies and the static permittivity may then be well off.", "The indices and the reflectance, at normal incidence, hold well below the gap and above the vibrations, and the polarisability is by Clausius and Mossotti's relation. A single permittivity is a mean over directions, and the single index and the reflectance follow from the mean electronic permittivity. The principal indices are listed lowest first, and the birefringence is their spread.", "Tensors have x along a and y in the plane of a and b, and a Born tensor is that of the atom at its site's listed position, with a row for each direction of the field. An element's sites are numbered in the structure's order.", "The listed frequencies are harmonic, at Γ and transverse, with each degenerate set given once, and a negative one is imaginary. Stability away from Γ wasn't calculated.", "The remaining notes are on the crystal's structure and ground state.", "With spin–orbit coupling a gap in r²SCAN is usually too narrow, so it needn't be nearer the real one than the gap without."], "caution": "Some of these results are doubtful; see the notes after them.", "structure": {"cell": {"a": 15.73, "b": 6.331, "c": 6.457}, "sites": [["Sr", "8c", 0.1205, 0.0137, 0], ["Bi", "4a", 0, 0, 0.4674], ["Bi", "4b", 0.25, 0.5129, 0.0379], ["O", "4b", 0.25, 0.2064, 0.9247], ["O", "8c", 0.0456, 0.2093, 0.7039], ["O", "8c", 0.146, 0.6363, 0.8644]], "relaxed_in": "r²SCAN", "starting_structure": "a calculated one from the Alexandria database"}, "values": {"static_permittivity": null, "electronic_permittivity": 4.85, "ionic_permittivity": null, "refractive_index": 2.2, "principal_refractive_indices": [2.172, 2.202, 2.235], "birefringence": 0.063, "reflectance_below_the_gap": 0.141, "electronic_polarisability_Å3_per_formula_unit": 21.6, "static_permittivity_tensor": null, "electronic_permittivity_tensor": [[5.0, 0, 0], [0, 4.85, 0], [0, 0, 4.72]], "born_charges_e": [{"site": "Sr", "mean": 2.56, "tensor": [[2.37, -0.19, -0.11], [0.09, 2.66, 0.1], [-0.01, -0.23, 2.65]]}, {"site": "Bi1", "mean": 4.4, "tensor": [[4.36, 0.19, 0], [1.39, 4.39, 0], [0, 0, 4.46]]}, {"site": "Bi2", "mean": 3.08, "tensor": [[3.57, 0, 0], [0, 3.21, -0.36], [0, -0.09, 2.47]]}, {"site": "O1", "mean": -2.18, "tensor": [[-1.66, 0, 0], [0, -3.04, -0.66], [0, -0.83, -1.86]]}, {"site": "O2", "mean": -2.67, "tensor": [[-1.69, -0.24, -0.25], [-0.34, -3.05, -1.47], [-0.2, -1.36, -3.26]]}, {"site": "O3", "mean": -2.54, "tensor": [[-3.81, 0.11, -0.53], [0.32, -1.89, 0.42], [-0.29, 0.25, -1.93]]}], "infrared_active_frequencies_cm-1": [-100, 45, 57, 62, 76, 80, 84, 87, 104, 108, 110, 121, 138, 139, 148, 150, 168, 178, 180, 194, 196, 207, 230, 245, 272, 276, 280, 298, 299, 335, 348, 357, 380, 435, 441, 493, 498, 525, 571], "permittivity_that_each_adds": null, "other_optical_frequencies_cm-1": [71, 85, 105, 126, 160, 165, 212, 284, 342, 399, 438, 569], "highest_polar_longitudinal_frequency_cm-1": 602}, "ground_state": {"method": "r²SCAN", "program": "dft", "energy_above_hull_meV_per_atom": 121, "magnetic_order": "none"}, "notes_on_the_results": {"notes": ["The static permittivity is too unsure to count as a result. A vibration at Γ is imaginary, at 100i cm⁻¹, so in r²SCAN the crystal would distort, unless zero-point motion or heat holds it. The ions' response holds only at a minimum. Moving the atoms along the vibration at 100i cm⁻¹ would lower the space group to Cc. From the electrons and the real vibrations alone, the static permittivity would be 16.6 along a, 20.2 along b and 22.3 along c, with a mean of 19.7. That leaves out a polar vibration that came out imaginary or at zero, so a real crystal's value may be far higher for a field along that vibration's dipole.", "The lowest optical vibration's kinetic energy is 84% O and 16% Bi, and the highest one's 96% O.", "By site, the lowest vibration's kinetic energy is 76% O3 and 12% Bi1.", "The remaining notes are on the crystal's structure and ground state.", "The crystal lies 121 meV per atom above another structure of this formula, one from the Materials Project in space group Pnma.", "Without spin–orbit coupling, a wide gap in r²SCAN of an oxide of Bi is typically within about 10% of the measured edge of absorption."]}, "run_times": {"this_property": ["r²SCAN DFPT Γ-point phonons, permittivity and Born charges with their ground state (18 atoms, 72 k-points, further k-points of its own for the field's response): 3.2 min on 16 vCPUs (Intel Xeon)."]}}